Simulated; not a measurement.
{"material": "amorphous Al₆₃Hf₁₆Zr₁₆Si₅ oxide", "family": "amorphous high-κ oxides", "design": {"base": "Al", "second": "Hf", "second_percent": 16, "third": "Zr", "third_percent": 16, "fourth": "Si", "fourth_percent": 5, "nitrogen": 0}, "nominal_atomic_percent": {"Al": 23.46, "Hf": 5.96, "O": 62.76, "Si": 1.86, "Zr": 5.96}, "method": "One cell of this glass, which learned potentials quenched from the melt and DFT then relaxed. One cell's values scatter about the glass's. Springs kept the hot anions from pairing. So fast a quench leaves more disorder than a real glass has, and the composition may really crystallise or unmix. VASP then calculated the cells in r²SCAN+rVV10 at one k-point, without spin. A cell counts as relaxed if no force is over 0.15 eV/Å. A learned potential proposes how the ions follow a strain or a field, and directions in which it slides are pinned. That can leave one cell's modulus a fifth too high. The moduli are Voigt's averages, an upper bound. Neighbours are counted within 1.32 times the cation's usual distance to its three nearest anions, and their means are over the cations. The mean bond length averages each kind of bond's median. The formation energy is from the elements' crystals and molecules, whose runs had their own cutoff and k-meshes, with no correction. The electrons' responses are plain r²SCAN's. The spectrum is of independent electrons on a finer mesh, with the empty bands raised by HSE06's shift. Tauc's line is fitted where α is 30,000 to 200,000 per cm, and no gap is given where it ends well below the cells' lowest transitions. The index is at 633 nm, from ε∞ in a finite field, with that spectrum's dispersion.", "check_against_measurements": {"summary": "Against measurements on dense films and bulk glasses of oxides and oxynitrides, this method's mean error, and its root-mean-square error in a change, were: density 1% low and 5% (45 cases); Young's modulus 18% low and 21% (29 cases); index 1% high and 3% (34 cases); dielectric constant κ 3% low and 37% (76 cases); Tauc gap 13% low and 23% (31 cases, and 1 with no value). Over amorphous materials of all sorts, they were 1% high and 2% for 50 bond lengths, and 1% high and 13% for 53 coordination numbers. No formation energy or thermal conductivity was compared.", "properties": {"density": {"bar": "met", "least_change_taken_as_resolved": "12%"}, "Young's modulus": {"bar": "missed, with an error in a change of 21% (23% among films), against a bar of 11% and 64% for predicting no change", "least_change_taken_as_resolved": "26%"}, "refractive index": {"bar": "missed, with an error in a change of 4.1% among films, against a bar of 3.5% and 19% for predicting no change", "least_change_taken_as_resolved": "7%"}, "dielectric constant κ": {"bar": "missed, with an error in a change of 37% (45% among films), against a bar of 15% and 90% for predicting no change", "least_change_taken_as_resolved": "57%"}, "Tauc gap": {"bar": "missed, with an error in a change of 23%, against a bar of 9% and 39% for predicting no change", "least_change_taken_as_resolved": "26%"}, "mean bond length": {"bar": "missed, with an error in a change of 2.7% among films, against a bar of 2% and 22% for predicting no change", "least_change_taken_as_resolved": "4%"}, "mean coordination number": {"bar": "missed, with an error in a change of 13% (15% among films), against a bar of 10% and 69% for predicting no change", "least_change_taken_as_resolved": "17%"}}}, "atoms_in_the_cell": {"Al": 24, "Hf": 6, "O": 64, "Si": 2, "Zr": 6}, "density_g_per_cm3": 4.814, "youngs_modulus_gpa": 147.29, "mean_coordination": 5.105, "mean_bond_length_angstrom": 1.917, "formation_energy_ev_per_atom": -3.371, "static_dielectric_constant": 12.538, "refractive_index": 1.845, "tauc_gap_ev": 5.715, "bulk_modulus_gpa": 123.453, "shear_modulus_gpa": 56.6, "electronic_dielectric_constant": 3.332, "hse06_gap_between_levels_at_gamma_ev": 5.594, "failures": [], "structure_from_the_learned_potential": {"cubic_cell_side_angstrom": 10.516, "positions_angstrom": {"Al": [[10.491, 6.692, 9.055], [1.568, 5.683, 1.398], [1.823, 0.833, 6.767], [8.447, 5.349, 7.18], [0.921, 5.669, 6.863], [5.52, 6.818, 7.09], [1.012, 8.364, 0.229], [8.604, 2.637, 8.916], [9.495, 2.558, 3.504], [6.474, 3.345, 4.075], [8.169, 6.497, 4.681], [5.712, 2.78, 10.197], [4.606, 8.393, 4.269], [10.228, 1.595, 0.933], [9.784, 9.244, 5.57], [1.684, 2.936, 5.168], [2.563, 8.312, 8.012], [10.486, 5.241, 4.311], [7.512, 9.174, 3.353], [7.603, 2.261, 6.423], [0.006, 7.998, 3.086], [2.323, 9.032, 5.12], [4.104, 7.836, 1.292], [8.095, 3.957, 1.123]], "Hf": [[4.104, 5.759, 9.565], [3.514, 5.563, 4.354], [3.06, 0.276, 10.219], [3.288, 3.199, 1.306], [1.453, 3.163, 8.937], [7.183, 6.993, 9.716]], "O": [[8.428, 1.217, 7.851], [5.9, 5.64, 8.607], [3.946, 9.575, 1.165], [6.903, 3.827, 2.354], [5.539, 1.942, 3.67], [1.766, 1.179, 4.899], [0.346, 3.473, 4.142], [3.642, 1.585, 6.935], [9.204, 0.306, 0.197], [5.486, 6.982, 0.499], [1.417, 0.759, 8.605], [3.938, 7.253, 8.185], [2.962, 6.672, 0.601], [0.573, 4.982, 8.466], [7.76, 5.653, 0.751], [1.319, 2.757, 6.917], [3.367, 9.763, 3.876], [8.172, 9.747, 4.905], [3.108, 7.499, 4.946], [2.996, 2.298, 9.96], [8.923, 8.961, 7.188], [0.505, 6.642, 0.231], [6.176, 0.656, 6.773], [8.746, 5.112, 3.805], [7.72, 8.692, 10.507], [10.246, 1.068, 2.818], [4.989, 1.59, 0.745], [0.739, 9.209, 4.365], [2.309, 8.935, 9.665], [9.573, 7.599, 4.653], [5.818, 9.507, 3.698], [0.605, 6.281, 2.881], [7.286, 6.278, 6.215], [6.198, 3.265, 5.927], [9.064, 8.863, 2.276], [10.154, 2.478, 9.73], [3.223, 4.395, 8.396], [2.835, 4.794, 2.551], [4.837, 4.217, 0.35], [5.454, 4.921, 3.869], [5.488, 8.171, 5.827], [3.086, 1.593, 2.49], [7.478, 3.026, 10.224], [1.611, 5.347, 5.297], [1.312, 0.756, 0.843], [4.514, 7.163, 2.9], [1.141, 7.25, 7.659], [9.842, 5.473, 6.124], [9.443, 3.054, 1.733], [0.141, 0.005, 6.548], [4.493, 10.449, 8.815], [7.208, 10.409, 1.965], [3.341, 3.57, 5.082], [4.518, 5.596, 6.205], [8.795, 6.273, 8.665], [1.673, 4.131, 0.442], [10.288, 8.611, 9.479], [2.543, 9.563, 6.755], [8.156, 2.429, 4.675], [1.158, 8.817, 1.912], [8.261, 3.639, 7.516], [5.47, 2.446, 8.468], [7.189, 7.326, 3.415], [6.493, 8.075, 8.125]], "Si": [[8.341, 9.726, 1.025], [4.918, 1.043, 7.765]], "Zr": [[5.018, 0.52, 2.584], [6.985, 9.315, 6.626], [4.419, 3.686, 6.779], [9.961, 10.341, 8.441], [6.287, 5.893, 2.293], [1.594, 0.252, 2.938]]}}, "structure_relaxed_by_dft": {"cubic_cell_side_angstrom": 10.489, "positions_angstrom": {"Al": [[10.451, 6.664, 9.034], [1.559, 5.651, 1.401], [1.818, 0.837, 6.751], [8.42, 5.324, 7.16], [0.917, 5.632, 6.846], [5.503, 6.801, 7.075], [1.03, 8.308, 0.23], [8.587, 2.624, 8.9], [9.47, 2.538, 3.5], [6.472, 3.347, 4.071], [8.135, 6.483, 4.664], [5.708, 2.788, 10.177], [4.586, 8.375, 4.26], [10.21, 1.6, 0.934], [9.757, 9.217, 5.556], [1.686, 2.937, 5.146], [2.555, 8.286, 7.984], [10.448, 5.223, 4.301], [7.493, 9.158, 3.339], [7.573, 2.245, 6.41], [0.001, 7.975, 3.073], [2.305, 9.011, 5.111], [4.088, 7.827, 1.291], [8.088, 3.955, 1.125]], "Hf": [[4.077, 5.751, 9.549], [3.504, 5.551, 4.344], [3.051, 0.275, 10.187], [3.296, 3.184, 1.302], [1.455, 3.15, 8.92], [7.153, 6.976, 9.688]], "O": [[8.405, 1.198, 7.848], [5.876, 5.622, 8.582], [3.927, 9.564, 1.173], [6.878, 3.815, 2.338], [5.543, 1.938, 3.681], [1.763, 1.175, 4.886], [0.346, 3.46, 4.121], [3.629, 1.58, 6.921], [9.195, 0.31, 0.186], [5.463, 6.979, 0.488], [1.417, 0.759, 8.589], [3.934, 7.237, 8.163], [2.938, 6.671, 0.604], [0.551, 4.958, 8.448], [7.745, 5.648, 0.75], [1.315, 2.75, 6.892], [3.356, 9.74, 3.874], [8.159, 9.733, 4.884], [3.081, 7.48, 4.935], [3.014, 2.296, 9.923], [8.895, 8.931, 7.172], [0.496, 6.596, 0.234], [6.17, 0.679, 6.739], [8.706, 5.094, 3.79], [7.697, 8.687, 10.452], [10.206, 1.051, 2.809], [4.985, 1.61, 0.76], [0.728, 9.187, 4.348], [2.31, 8.907, 9.636], [9.543, 7.577, 4.64], [5.802, 9.486, 3.696], [0.599, 6.257, 2.878], [7.259, 6.258, 6.2], [6.19, 3.282, 5.914], [9.04, 8.833, 2.259], [10.133, 2.486, 9.72], [3.199, 4.397, 8.37], [2.828, 4.779, 2.534], [4.836, 4.229, 0.347], [5.444, 4.91, 3.86], [5.463, 8.147, 5.809], [3.084, 1.599, 2.499], [7.468, 3.024, 10.206], [1.607, 5.316, 5.28], [1.322, 0.78, 0.848], [4.496, 7.148, 2.894], [1.143, 7.219, 7.636], [9.812, 5.448, 6.1], [9.431, 3.052, 1.737], [0.148, 10.481, 6.534], [4.505, 10.415, 8.799], [7.185, 10.386, 1.952], [3.346, 3.556, 5.057], [4.502, 5.588, 6.186], [8.761, 6.252, 8.639], [1.678, 4.112, 0.433], [10.271, 8.564, 9.461], [2.549, 9.546, 6.742], [8.139, 2.411, 4.67], [1.16, 8.791, 1.903], [8.236, 3.618, 7.501], [5.458, 2.448, 8.451], [7.165, 7.315, 3.401], [6.48, 8.057, 8.094]], "Si": [[8.322, 9.705, 1.01], [4.912, 1.043, 7.747]], "Zr": [[5.004, 0.527, 2.591], [6.96, 9.296, 6.593], [4.409, 3.683, 6.768], [9.935, 10.294, 8.425], [6.265, 5.871, 2.278], [1.593, 0.255, 2.931]]}}, "run_times": ["melt and quench on the learned potential PET-MAD-S 1.6 (with VASP's single points, to correct its pressure), 6 runs (102 atoms): 5,343 to 7,829 s each on 4 vCPUs (AMD EPYC).", "r²SCAN+rVV10 relaxation in VASP, 6 runs (102 atoms): 256 to 398 s each on 16 vCPUs (AMD EPYC, Intel Xeon).", "r²SCAN response to a field in VASP, 4 runs (102 atoms): 628 to 1,842 s each on 16 vCPUs (AMD EPYC, Intel Xeon).", "r²SCAN+rVV10 force constants in VASP, 4 runs (102 atoms): 429 to 797 s each on 16 vCPUs (AMD EPYC, Intel Xeon).", "r²SCAN+rVV10 elastic constants in VASP, 6 runs (102 atoms): 772 to 1,005 s each on 16 vCPUs (AMD EPYC).", "HSE06 levels in VASP, 4 runs (102 atoms): 116 to 252 s each on 16 vCPUs (AMD EPYC).", "r²SCAN optical spectrum in VASP, 4 runs (102 atoms): 430 to 749 s each on 16 vCPUs (AMD EPYC)."]}